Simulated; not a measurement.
{"formula": "Ba4Ag2In", "space_group": "R-3m", "property": "plasma frequency and Fermi velocity", "method": {"name": "r²SCAN", "program": "The DFT code and BoltzTraP2 26.3.1", "known_error": "In our tests on 28 metals, its plasma frequencies missed the measured ones by 13% in the median and were mostly too high, most of all in the magnets Fe and FeSn, at 1.7 and 2.6 times the measured."}, "notes": ["BoltzTraP2 interpolated the bands from 213 irreducible k-points. The sums over the Fermi surface are at 300 K, without spin–orbit coupling. The plasma frequency is Drude's, unscreened. All electrons are taken to have one mean free path λ, which isn't calculated. Correlations that make electrons heavier are left out.", "These are the figures of the magnetic order that is given, and can change much with that order."], "caution": "The crystal's structure or ground state is in some doubt; see the notes after the results.", "values": {"plasma_frequency_eV": 2.41, "rms_fermi_velocity_1e5_m_per_s": 3.8, "resistivity_times_mean_free_path_1e-16_ohm_m2": 33.2, "lowest_plasma_frequency_eV": 2.39, "highest_plasma_frequency_eV": 2.45, "resistivity_times_mean_free_path_along_best_axis_1e-16_ohm_m2": 33.0, "resistivity_times_mean_free_path_along_worst_axis_1e-16_ohm_m2": 33.7, "spin_polarisation_of_current_percent": -18}, "structure": {"cell": {"a": 5.881, "c": 28.422}, "sites": [["Ba", "6c", 0, 0, 0.1241], ["Ba", "6c", 0, 0, 0.3751], ["Ag", "6c", 0, 0, 0.2505], ["In", "3a", 0, 0, 0]], "relaxed_in": "r²SCAN", "starting_structure": "a calculated one from the Alexandria database"}, "ground_state": {"method": "r²SCAN", "program": "dft", "energy_above_hull_meV_per_atom": 52, "magnetic_order": "ferromagnetic", "kind_of_order_is_decided_in_this_method": false}, "notes_on_the_results": {"notes": ["The plasma frequency is 2.39 eV in the ab plane and 2.45 along c, with a root mean square of 2.41.", "The resistivity times λ is 33.0 × 10⁻¹⁶ Ω m² in the ab plane and 33.7 along c, with a harmonic mean of 33.2.", "The mean plasma frequency is 1.54 eV for the majority spin and 1.86 eV for the minority spin, which add in squares. In these sums the two spins have 0.28 and 0.35 states per eV and atom, with root-mean-square velocities of 3.64 and 3.92 × 10⁵ m/s. With one relaxation time, the current's spin polarisation is 18%, in favour of the minority spin.", "The remaining notes are on the crystal's structure and ground state.", "DFT often gives a metal weak moments that the real one lacks, so this one's may not be real."]}, "run_times": {"this_property": ["r²SCAN single point with band energies, 5 runs (7 atoms, 338 k-points, spin-polarised): from 20 s (bands at 35 k-points) to 54 s (bands at 320 k-points) on 16 vCPUs (AMD EPYC), summing to 3.0 min.", "BoltzTraP2, band interpolation and Boltzmann transport, 3 runs (7 atoms, 8 bands): from 3 s (35 irreducible k-points) to 3 s (213 irreducible k-points) on 4 vCPUs (Intel Xeon), summing to 9 s.", "Together these used 49 vCPU-minutes."]}}